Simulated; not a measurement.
{"formula": "YbBr2", "space_group": "Pbcn", "property": "band gap", "method": {"name": "HSE06, without phonons or spin–orbit coupling, but for the values that name the coupling", "program": "dft", "known_error": "In our tests on two compounds of divalent ytterbium, HSE06's gap without spin–orbit coupling was 0.3 and 0.85 eV narrower than the measured one."}, "notes": ["The change that spin–orbit coupling makes to the gap is from HSE06 made self-consistent with it.", "HSE06 puts ytterbium's filled 4f levels too high, so a gap that starts from them is too narrow, and far too narrow with the coupling.", "The remaining notes are on the crystal's structure and ground state.", "A real form can lie above another if it is made at high pressure or temperature. DFT can also misrank two forms, as r²SCAN puts rutile above anatase, and hcp Co above bcc.", "r²SCAN binds trivalent Yb too weakly, by about 0.6 eV for each Yb atom beyond its usual error, and divalent YbCl₂ by 0.4, in our tests against measurement.", "r²SCAN puts ytterbium's filled 4f states too high, so the real gap may be much wider than r²SCAN's."], "structure": {"cell": {"a": 6.518, "b": 8.106, "c": 7.204}, "sites": [["Yb", "4c", 0, 0.1417, 0.25], ["Br", "8d", 0.2476, 0.1112, 0.5781]], "relaxed_in": "r²SCAN+rVV10", "starting_structure": "a calculated one from the Materials Project"}, "values": {"band_gap_eV": 3.19, "gap_type": "direct", "valence_top_at": "Γ", "conduction_bottom_at": "Γ", "least_direct_gap_eV": 3.19, "band_gap_with_spin_orbit_eV": 2.57, "least_direct_gap_with_spin_orbit_eV": 2.57}, "ground_state": {"method": "r²SCAN+rVV10", "program": "dft", "energy_above_hull_meV_per_atom": 15, "band_gap_eV": 0.98, "band_gap_with_spin_orbit_eV": 0.44, "magnetic_order": "none"}, "notes_on_the_results": {"notes": ["The remaining notes are on the crystal's structure and ground state.", "The crystal lies 15 meV per atom above another structure of this formula, one built by analogy with a form of YbI₂, in space group P-3m1."]}, "run_times": {"this_property": ["HSE06 single point with band energies (12 atoms, 54 k-points, bands at 6 k-points): 5.2 min on 16 vCPUs (AMD EPYC).", "HSE06 single point (12 atoms, 12 k-points): 50 s on 16 vCPUs (AMD EPYC).", "HSE06+SOC single point (12 atoms, 12 k-points): 4.8 min on 16 vCPUs (AMD EPYC).", "Together these used 2.9 vCPU-hours."]}}